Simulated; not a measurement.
{"material": "amorphous In₂O₃ on 4H-SiC", "family": "amorphous insulators on GaN and silicon carbide", "design": {"channel": "4H-SiC", "host": "In", "guest": null, "share": 0.4, "nitrogen": 0}, "what": "one cell of amorphous In₂O₃", "formula": "In46O69", "method": "Quenched from the melt with the learned potential PET-MAD, which also gave the vibrations, and relaxed with its cell in r²SCAN (our DFT code). The gap with vibrations is from one snapshot, so its difference from the gap at rest is noisy. A gap is at Γ. It passes over one filled level for every 20 anions, and up to as many empty ones that are spread over fewer than ten atoms. The optical permittivity is from r²SCAN in VASP.", "check_against_measurements": {"summary": "Barriers for holes were compared with 18 photoemission values from three groups, mostly of simple oxides on GaN. A change of insulator within one group's values was 0.63 eV off, against 1.03 eV for predicting no change, but among the metal oxides alone it was hardly better than predicting no change. Barriers for electrons failed the same check (1.6 eV off, no better than no change), and oxynitrides, the interface's own dipole and the other properties are unchecked.", "properties": {"barrier for holes": {"bar": "missed, with an error in a change of 0.63 eV, where 0.5 was allowed and predicting no change gives 1.03", "least_change_taken_as_resolved": "0.65 eV"}}, "failed": {"barrier for electrons": "an error in a change of 1.63 eV, against a bar of 0.50 and 1.60 for predicting no change"}}, "caveats": ["The hybrid's gaps of these glasses can miss those of real films by about 2 eV either way. Silica's is 9.9 eV against a measured 8.9 (Afanas'ev and Stesmans, 2000), and MgO's barriers on GaN are 2.3 eV for holes and 0.1 for electrons, against a measured 1.2 and 2.8 (Supardan and colleagues, 2019)."], "caution": "Some of these results are doubtful; see the notes after them.", "quench_ps": 14.1, "partly_crystallised": false, "density_g_cm3": 6.714, "optical_permittivity_zz": 4.684, "gap_ev": {"r2scan": 1.14, "hse06": 2.059, "dielectric_dependent_pbe0": 2.455, "dielectric_dependent_pbe0_with_vibrations": 2.296}, "cations": {"In": {"anions_around": 5.522, "median_bond_angstrom": 2.16}}, "largest_force_left_ev_angstrom": 0.026, "structure_from_learned_potential": {"lattice_angstrom": [[11.724, 0.0, 0.0], [0.0, 11.724, 0.0], [0.0, 0.0, 11.724]], "sites_fractional": [["In", 0.7474, 0.132, 0.9007], ["O", 0.1653, 0.8177, 0.2431], ["O", 0.2141, 0.0646, 0.0881], ["O", 0.4863, 0.2813, 0.6241], ["O", 0.6293, 0.6662, 0.2036], ["O", 0.5502, 0.9796, 0.676], ["In", 0.8793, 0.839, 0.903], ["In", 0.7857, 0.9831, 0.111], ["O", 0.346, 0.8063, 0.5434], ["In", 0.6614, 0.6494, 0.7489], ["O", 0.9321, 0.8608, 0.7291], ["O", 0.0277, 0.5212, 0.6975], ["In", 0.5358, 0.8061, 0.2562], ["In", 0.5068, 0.0275, 0.0951], ["In", 0.822, 0.6404, 0.4551], ["O", 0.7338, 0.2636, 0.5837], ["O", 0.6322, 0.5866, 0.4451], ["In", 0.4373, 0.6284, 0.9521], ["O", 0.0158, 0.4534, 0.0986], ["O", 0.5076, 0.4279, 0.9499], ["In", 0.6794, 0.0012, 0.3918], ["In", 0.6142, 0.146, 0.6435], ["O", 0.7614, 0.1856, 0.0822], ["O", 0.8457, 0.463, 0.5366], ["In", 0.0141, 0.3919, 0.5741], ["In", 0.8967, 0.3155, 0.0764], ["O", 0.7654, 0.1528, 0.3305], ["O", 0.2906, 0.2616, 0.461], ["O", 0.1506, 0.1088, 0.8498], ["O", 0.9906, 0.6825, 0.5219], ["O", 0.1024, 0.4378, 0.4304], ["O", 0.4227, 0.5046, 0.4777], ["O", 0.8152, 0.5564, 0.784], ["O", 0.3366, 0.0347, 0.373], ["In", 0.2542, 0.9707, 0.2292], ["In", 0.5697, 0.424, 0.5361], ["O", 0.8132, 0.3767, 0.9266], ["O", 0.0715, 0.8968, 0.9283], ["O", 0.1812, 0.8053, 0.7334], ["In", 0.1557, 0.7405, 0.9077], ["In", 0.0182, 0.4765, 0.2784], ["O", 0.607, 0.6325, 0.919], ["In", 0.4362, 0.3724, 0.108], ["O", 0.7707, 0.0679, 0.7293], ["O", 0.6486, 0.2426, 0.8061], ["O", 0.1072, 0.4359, 0.8926], ["In", 0.9517, 0.1507, 0.3083], ["In", 0.7791, 0.3841, 0.7267], ["O", 0.2917, 0.6084, 0.8452], ["O", 0.055, 0.0764, 0.6267], ["In", 0.7646, 0.8957, 0.6571], ["In", 0.0705, 0.2677, 0.8264], ["In", 0.8875, 0.1356, 0.6085], ["In", 0.0913, 0.9607, 0.754], ["O", 0.3026, 0.0553, 0.6133], ["In", 0.2929, 0.1592, 0.9502], ["O", 0.4369, 0.0595, 0.9359], ["O", 0.9868, 0.6858, 0.8739], ["In", 0.4348, 0.9622, 0.5254], ["In", 0.1956, 0.499, 0.7404], ["In", 0.4236, 0.198, 0.3605], ["O", 0.704, 0.8275, 0.8125], ["In", 0.801, 0.3299, 0.4255], ["O", 0.8039, 0.9939, 0.5142], ["O", 0.1083, 0.8844, 0.4742], ["O", 0.2571, 0.6064, 0.6107], ["O", 0.8311, 0.8172, 0.0696], ["O", 0.6162, 0.4119, 0.1512], ["O", 0.3844, 0.556, 0.1031], ["O", 0.6461, 0.9985, 0.9818], ["O", 0.8216, 0.5666, 0.0535], ["O", 0.5601, 0.8583, 0.4284], ["O", 0.6138, 0.4641, 0.705], ["O", 0.9454, 0.0125, 0.1878], ["O", 0.8655, 0.5589, 0.3031], ["O", 0.4178, 0.6754, 0.3132], ["In", 0.2783, 0.4345, 0.3982], ["O", 0.4103, 0.8928, 0.1633], ["In", 0.663, 0.2506, 0.2193], ["In", 0.1899, 0.4667, 0.0551], ["In", 0.9338, 0.6714, 0.692], ["O", 0.1641, 0.3319, 0.6729], ["O", 0.282, 0.3124, 0.0523], ["In", 0.4757, 0.6831, 0.4907], ["In", 0.503, 0.3436, 0.7988], ["O", 0.6322, 0.3585, 0.3743], ["O", 0.415, 0.3765, 0.2864], ["O", 0.3419, 0.2721, 0.8127], ["O", 0.5146, 0.6924, 0.6632], ["O", 0.6417, 0.9597, 0.219], ["O", 0.7693, 0.7186, 0.6105], ["O", 0.5457, 0.1044, 0.4656], ["O", 0.4174, 0.7981, 0.8768], ["In", 0.2716, 0.674, 0.2048], ["In", 0.1579, 0.7371, 0.5479], ["O", 0.1791, 0.6504, 0.0529], ["O", 0.0152, 0.2208, 0.993], ["In", 0.3523, 0.7352, 0.7169], ["O", 0.9084, 0.3188, 0.2579], ["In", 0.1742, 0.0504, 0.4902], ["O", 0.1003, 0.0582, 0.3312], ["In", 0.31, 0.2305, 0.6403], ["In", 0.6768, 0.4888, 0.9956], ["In", 0.9397, 0.5232, 0.9258], ["In", 0.011, 0.8749, 0.3242], ["O", 0.8537, 0.7945, 0.3264], ["O", 0.9308, 0.2851, 0.716], ["O", 0.4985, 0.1812, 0.1896], ["O", 0.9514, 0.2354, 0.4721], ["In", 0.5535, 0.5221, 0.2917], ["In", 0.543, 0.9212, 0.8491], ["O", 0.1981, 0.5138, 0.2462], ["In", 0.8071, 0.6846, 0.1834], ["In", 0.0476, 0.0481, 0.0239], ["O", 0.8784, 0.0198, 0.9504]]}, "structure_after_r2scan": {"lattice_angstrom": [[11.571, -0.102, 0.093], [-0.102, 11.288, 0.1], [0.093, 0.1, 12.094]], "sites_fractional": [["In", 0.7468, 0.1605, 0.9006], ["O", 0.1572, 0.795, 0.2749], ["O", 0.2133, 0.0545, 0.09], ["O", 0.4779, 0.271, 0.6345], ["O", 0.6247, 0.6735, 0.2047], ["O", 0.5587, 0.9705, 0.6783], ["In", 0.8811, 0.849, 0.9019], ["In", 0.7835, 0.0007, 0.1078], ["O", 0.3486, 0.7998, 0.5448], ["In", 0.6594, 0.6435, 0.7526], ["O", 0.934, 0.8684, 0.7282], ["O", 0.0678, 0.5669, 0.6653], ["In", 0.5255, 0.8098, 0.2617], ["In", 0.4975, 0.0263, 0.0894], ["In", 0.8076, 0.6505, 0.4519], ["O", 0.7284, 0.2681, 0.5713], ["O", 0.631, 0.5854, 0.4428], ["In", 0.4318, 0.6403, 0.9646], ["O", 0.0007, 0.4565, 0.0913], ["O", 0.5328, 0.3282, 0.9744], ["In", 0.7031, 0.972, 0.3873], ["In", 0.6125, 0.1455, 0.6415], ["O", 0.7466, 0.1921, 0.0868], ["O", 0.8501, 0.4719, 0.5298], ["In", 0.021, 0.4111, 0.5689], ["In", 0.9139, 0.2844, 0.0852], ["O", 0.7689, 0.143, 0.3323], ["O", 0.2749, 0.2413, 0.4666], ["O", 0.1868, 0.1306, 0.8123], ["O", 0.9846, 0.6967, 0.4986], ["O", 0.1044, 0.4681, 0.4258], ["O", 0.4227, 0.489, 0.4646], ["O", 0.8214, 0.5487, 0.7788], ["O", 0.3278, 0.0206, 0.3713], ["In", 0.2385, 0.9573, 0.2339], ["In", 0.563, 0.4037, 0.5303], ["O", 0.8223, 0.3531, 0.9402], ["O", 0.0789, 0.9095, 0.9124], ["O", 0.1916, 0.8003, 0.7391], ["In", 0.1531, 0.7397, 0.9059], ["In", 0.0164, 0.4863, 0.2705], ["O", 0.568, 0.5527, 0.8879], ["In", 0.4326, 0.3565, 0.1164], ["O", 0.7694, 0.0764, 0.7351], ["O", 0.6544, 0.2623, 0.7902], ["O", 0.0964, 0.4478, 0.8809], ["In", 0.9536, 0.1477, 0.3198], ["In", 0.7735, 0.3894, 0.7025], ["O", 0.2931, 0.6146, 0.8557], ["O", 0.0617, 0.0929, 0.6253], ["In", 0.7569, 0.8991, 0.6676], ["In", 0.0659, 0.2716, 0.8135], ["In", 0.89, 0.1393, 0.609], ["In", 0.1092, 0.9631, 0.7349], ["O", 0.3067, 0.0457, 0.6178], ["In", 0.2859, 0.1669, 0.9511], ["O", 0.4286, 0.0635, 0.9334], ["O", 0.9809, 0.6889, 0.8765], ["In", 0.4396, 0.9569, 0.5254], ["In", 0.2209, 0.4894, 0.7477], ["In", 0.4199, 0.185, 0.3653], ["O", 0.7067, 0.817, 0.8259], ["In", 0.8042, 0.3333, 0.4202], ["O", 0.8022, 0.9984, 0.5265], ["O", 0.1202, 0.8824, 0.5224], ["O", 0.2954, 0.5962, 0.6221], ["O", 0.8557, 0.8354, 0.0771], ["O", 0.6118, 0.413, 0.1662], ["O", 0.3976, 0.5503, 0.1072], ["O", 0.6439, 0.0095, 0.9797], ["O", 0.7903, 0.5837, 0.0306], ["O", 0.5621, 0.8506, 0.4272], ["O", 0.6099, 0.4722, 0.6818], ["O", 0.9428, 0.0898, 0.158], ["O", 0.8732, 0.5881, 0.2945], ["O", 0.4121, 0.6669, 0.3182], ["In", 0.2711, 0.4188, 0.3931], ["O", 0.3976, 0.883, 0.1618], ["In", 0.6565, 0.2411, 0.2288], ["In", 0.1776, 0.4667, 0.0437], ["In", 0.9336, 0.6816, 0.6898], ["O", 0.1573, 0.3381, 0.6624], ["O", 0.2752, 0.3153, 0.0482], ["In", 0.4716, 0.6711, 0.4997], ["In", 0.5071, 0.3706, 0.8061], ["O", 0.6314, 0.3518, 0.3735], ["O", 0.4028, 0.3587, 0.2884], ["O", 0.3311, 0.3388, 0.8036], ["O", 0.5259, 0.7099, 0.6622], ["O", 0.638, 0.9619, 0.214], ["O", 0.7706, 0.7199, 0.6152], ["O", 0.5466, 0.1, 0.4651], ["O", 0.4326, 0.8011, 0.8814], ["In", 0.2715, 0.6657, 0.2079], ["In", 0.1666, 0.7114, 0.5653], ["O", 0.1885, 0.6579, 0.0537], ["O", 0.0442, 0.223, 0.9787], ["In", 0.3644, 0.7405, 0.724], ["O", 0.9129, 0.3254, 0.2632], ["In", 0.1815, 0.0581, 0.4891], ["O", 0.0808, 0.0254, 0.3437], ["In", 0.3002, 0.2237, 0.6593], ["In", 0.6713, 0.4497, 0.0034], ["In", 0.9254, 0.5201, 0.9301], ["In", 0.011, 0.843, 0.3877], ["O", 0.8313, 0.828, 0.3452], ["O", 0.9291, 0.2985, 0.7066], ["O", 0.4893, 0.1718, 0.194], ["O", 0.9566, 0.2428, 0.4715], ["In", 0.5465, 0.5227, 0.2943], ["In", 0.5512, 0.9344, 0.8506], ["O", 0.1946, 0.4942, 0.2291], ["In", 0.7992, 0.6908, 0.1705], ["In", 0.0479, 0.0438, 0.0225], ["O", 0.876, 0.0351, 0.9452]]}, "notes_on_the_results": {"known_limit": "Against 12 measured cases on GaN and SiC, ten of this method's conduction edges were within about 0.8 eV, as often high as low. MgO's was about 3 eV too low, and that of an oxide of Al and Ti 1.5 eV too high. So a change in the barrier for electrons between insulators was no better than predicting none. "}, "run_times": ["r²SCAN and HSE06 on the channel's crystal in our DFT code (8 atoms): 8 s on 16 vCPUs (Intel Xeon).", "melt, quench and vibrations of the glass with PET-MAD, 6 runs (115 atoms): 1,498 to 3,510 s each on 4 vCPUs (AMD EPYC, Intel Xeon).", "r²SCAN relaxation of the glass in our DFT code, 6 runs (115 atoms): 99 to 531 s each on 16 vCPUs (AMD EPYC, Intel Xeon).", "levels of the glass in our DFT code, once with HSE06 and twice with dielectric-dependent PBE0, 6 runs (115 atoms): 359 to 813 s each on 16 vCPUs (AMD EPYC, Intel Xeon).", "melt and quench of the insulator on the channel with PET-MAD, 10 runs (290 atoms): 817 to 3,696 s each on 16 vCPUs (AMD EPYC, Intel Xeon).", "r²SCAN relaxation of the stack in our DFT code, 10 runs (386 atoms): 225 to 794 s each on 16 vCPUs (AMD EPYC, Intel Xeon)."]}